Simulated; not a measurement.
{"material": "amorphous Ge₂₂Si₁₁Te₆₇", "family": "chalcogenide glasses", "design": {"Ge": 22, "As": 0, "Sb": 0, "Si": 11, "Ga": 0, "chalcogens": {"Te": 100}}, "nominal_atomic_percent": {"Ge": 22, "Si": 11, "Te": 67.0}, "method": "A learned potential (a NEP fitted to r²SCAN-D3) cooled 16 melts of about 400 atoms from 1400 K at 0.5 K/ps in LAMMPS. The melts were cooled under 0.1 GPa, which was then released. The densities and neighbours are the potential's, at 300 K, over the 16 that stayed amorphous. The mean coordination counts an atom's neighbours, which lie within 1.18 times the sum of the covalent radii. The neighbours are counted in the same way. The rest are means over small cells, which the potential quenched faster. r²SCAN-D3 in the DFT code relaxed the atoms without spin, in a cell whose volume the potential had set, and HSE06 was run on the result. A gap lies between a cell's highest filled and lowest empty levels at Γ. The gap without tail states leaves about four orbitals per hundred atoms out of each band. The formation energy is from the elements' crystals, with no correction. The quench is many orders of magnitude faster than any real melt's, and the glass has no hydrogen or pores, so a deposited film may be denser or lighter. This composition may crystallise or unmix when it is really melted. In tests r²SCAN-D3 lowered the potential's resting cells by 20 to 75 meV/atom, so the potential's structures are approximate.", "check_against_measurements": {"summary": "This method's density was compared with 44 bulk chalcogenide glasses. It was 5% low on average and 12% low at worst, and a change between any two was off by 4.4% (root mean square). Between like glasses of one series it did no better than keeping the volume of an atom constant. The error follows the composition, for a reason that is unchecked. Ge–As–Se glasses with at most 25% Ge and at least 60% Se were 6 to 10% too light and GeS₂ 12%, while selenides with 33 to 40% Ge were within 2%, glasses with Ga within about 3%, and tellurides 0 to 5% too light. The number density is the same quantity over the known mean mass, so it has the same errors. No deposited film was compared, and nor was any gap, formation energy or coordination number.", "properties": {"density": {"bar": "met", "least_change_taken_as_resolved": "13%"}, "number density": {"bar": "met", "least_change_taken_as_resolved": "13%"}}}, "density_g_per_cm3": {"mean": 4.97, "standard_error": 0.008}, "atoms_per_nm3": {"mean": 28.626, "standard_error": 0.047}, "mean_coordination": {"mean": 2.716, "standard_error": 0.004}, "formation_energy_ev_per_atom": {"mean": 0.042, "standard_error": 0.002}, "r2scan_gap_ev": {"mean": 0.518, "standard_error": 0.053}, "r2scan_gap_without_tail_states_ev": {"mean": 1.02, "standard_error": 0.044}, "hse06_gap_ev": {"mean": 0.81, "standard_error": 0.085}, "hse06_gap_without_tail_states_ev": {"mean": 1.38, "standard_error": 0.054}, "each_glass_density_g_per_cm3": [4.952, 4.991, 4.969, 4.986, 4.921, 4.95, 5.012, 4.956, 5.032, 4.951, 4.95, 5.017, 4.951, 4.947, 5.005, 4.934], "neighbours": {"Ge": {"Ge": {"number": 0.284, "distance_angstrom": 2.562}, "Si": {"number": 0.064, "distance_angstrom": 2.428}, "Te": {"number": 3.42, "distance_angstrom": 2.689}}, "Si": {"Ge": {"number": 0.128, "distance_angstrom": 2.428}, "Si": {"number": 0.205, "distance_angstrom": 2.371}, "Te": {"number": 3.668, "distance_angstrom": 2.538}}, "Te": {"Ge": {"number": 1.123, "distance_angstrom": 2.689}, "Si": {"number": 0.602, "distance_angstrom": 2.538}, "Te": {"number": 0.435, "distance_angstrom": 2.872}}}, "small_cells": {"asked": 6, "relaxed": 6, "with_hse06": 6, "whose_relaxation_ended_early": 0, "with_crystalline_order": 0}, "run_times": ["a learned potential's quench at 0.5 K/ps in LAMMPS, 4 melts to a run, 4 runs (400 atoms): 5,849 to 6,241 s each on 4 vCPUs (AMD EPYC).", "a learned potential's quench of 6 small cells in LAMMPS (81 atoms): 240 s on 4 vCPUs (AMD EPYC).", "r²SCAN-D3 relaxation, 6 runs (81 to 82 atoms): 158 to 759 s each on 16 vCPUs (AMD EPYC, Intel Xeon).", "r²SCAN-D3 single point, 6 runs (81 to 82 atoms): 9 to 37 s each on 16 vCPUs (AMD EPYC, Intel Xeon).", "HSE06 single point, 6 runs (81 to 82 atoms): 27 to 60 s each on 16 vCPUs (AMD EPYC, Intel Xeon)."]}